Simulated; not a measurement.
{"formula": "YAlO3", "space_group": "Pnma", "property": "Seebeck coefficient against doping and temperature", "of": {"carriers": "holes"}, "method": {"name": "Boltzmann equation at a constant relaxation time, on r²SCAN's bands with spin–orbit coupling", "program": "The DFT code and BoltzTraP2 26.3.1", "known_error": "In our only tests with gaps over 1 eV in r²SCAN, on three oxides and TiCoSb, whose gaps reach 2.2 eV, it fell short of all 14 measured coefficients, typically by a third."}, "notes": ["BoltzTraP2 interpolated the bands from 106 k-points that symmetry leaves distinct, and misses further points near the edges by about 2 meV.", "Each mass is that of one parabolic band with as many holes and the same conductivity or Seebeck coefficient.", "The values without an axis are for grains of all orientations side by side.", "While one sign of carrier conducts, the coefficient depends on how the relaxation time changes with energy, and not on its length. The second set of values has scattering in proportion to the density of states, which in doped crystals missed measurements by more, nearly always falling short, and sometimes had the wrong sign.", "Doping only moves the Fermi level in the static crystal's bands, which is crude at 10²¹ per cm³. Phonon drag and polarons are left out, and whether the crystal can be so doped or so heated isn't calculated.", "The remaining notes are on the crystal's structure and ground state.", "The gap in r²SCAN is typically 20 to 30% too narrow, by our tests."], "caution": "Some of these results are doubtful; see the notes after them.", "structure": {"cell": {"a": 5.326, "b": 7.378, "c": 5.18}, "sites": [["Y", "4c", 0.0528, 0.25, 0.4879], ["Al", "4a", 0, 0, 0], ["O", "4c", 0.4783, 0.25, 0.584], ["O", "8d", 0.2066, 0.5443, 0.7063]], "relaxed_in": "r²SCAN", "starting_structure": "a calculated one from the Materials Project"}, "values": {"net_doping_per_cm3": [1e+18, 1e+19, 1e+20, 1e+21], "seebeck_coefficient_microvolt_per_K": {"300 K": [664, 467, 283, 142], "600 K": [800, 602, 405, 219], "900 K": [858, 660, 462, 268]}, "seebeck_coefficient_with_scattering_by_density_of_states_microvolt_per_K": {"300 K": [530, 334, 157, 37], "600 K": [680, 482, 287, 113], "900 K": [761, 562, 365, 177]}, "seebeck_coefficient_by_axis_microvolt_per_K": {"a": {"300 K": [669, 472, 283, 131], "600 K": [795, 596, 400, 214], "900 K": [856, 658, 460, 267]}, "b": {"300 K": [650, 454, 273, 144], "600 K": [796, 598, 401, 217], "900 K": [851, 653, 455, 260]}, "c": {"300 K": [683, 486, 302, 159], "600 K": [816, 617, 420, 232], "900 K": [873, 675, 477, 282]}}, "conductivity_over_relaxation_time_1e18_per_ohm_m_s": {"300 K": [0.011, 0.11, 1.1, 9.1], "600 K": [0.007, 0.07, 0.69, 6.3], "900 K": [0.0048, 0.048, 0.48, 4.5]}, "conductivity_over_relaxation_time_by_axis_1e18_per_ohm_m_s": {"a": {"300 K": [0.013, 0.13, 1.3, 11], "600 K": [0.0083, 0.083, 0.82, 7.3], "900 K": [0.0056, 0.056, 0.56, 5.2]}, "b": {"300 K": [0.014, 0.14, 1.3, 10], "600 K": [0.0081, 0.081, 0.8, 7.2], "900 K": [0.0054, 0.054, 0.54, 5.1]}, "c": {"300 K": [0.0064, 0.063, 0.62, 5.9], "600 K": [0.0046, 0.046, 0.46, 4.3], "900 K": [0.0034, 0.034, 0.34, 3.2]}}, "fermi_level_below_the_valence_band_top_eV": {"300 K": [-0.12, -0.06, 0.0, 0.09], "600 K": [-0.34, -0.22, -0.1, 0.03], "900 K": [-0.58, -0.41, -0.23, -0.04]}, "conductivity_mass_in_electron_masses": {"300 K": [2.5, 2.5, 2.6, 3.1], "600 K": [4.0, 4.0, 4.1, 4.5], "900 K": [5.8, 5.8, 5.9, 6.3]}, "seebeck_mass_in_electron_masses": {"300 K": [3.7, 3.8, 4.1, 5.6], "600 K": [5.4, 5.4, 5.4, 5.7], "900 K": [5.6, 5.6, 5.6, 5.6]}, "highest_power_factor_over_relaxation_time_1e10_W_per_m_K2_s": {"300 K": 18, "600 K": 30, "900 K": 32}, "doping_at_that_power_factor_per_cm3": {"300 K": 1e+21, "600 K": 1e+21, "900 K": 1e+21}, "seebeck_coefficient_at_that_power_factor_microvolt_per_K": {"300 K": 142, "600 K": 219, "900 K": 268}, "gap_of_these_bands_eV": 6.24}, "ground_state": {"method": "r²SCAN", "program": "dft", "energy_above_hull_meV_per_atom": 0, "magnetic_order": "none"}, "notes_on_the_results": {"notes": ["The bands have a gap of 6.24 eV, against a gap of 6.26 eV without spin–orbit coupling.", "Within 0.3 eV of their top, the valence bands have maxima at Γ (one valley), at Γ (one valley, 0.04 eV lower), at the zone-boundary point k = (0.5, 0, 0.5) (one valley, 0.10 eV lower), at the zone-boundary point k = (0.5, 0, 0.5) (one valley, 0.11 eV lower) and further off at other points. Here k is in the reciprocal axes of the conventional cell. Valleys with a barrier of under 15 meV between them count as one.", "The highest power factor is sought among the dopings of 10¹⁷ to 10²¹ per cm³ that give the coefficient the carriers' own sign, and leave the Fermi level within 0.5 eV of the gap. At 300, 600 and 900 K it is still rising at one of those limits."]}, "run_times": {"this_property": ["r²SCAN+SOC single point with band energies, 3 runs (20 atoms, 54 k-points): from 18 s (bands at 8 k-points) to 57 s (bands at 77 k-points) on 16 vCPUs (AMD EPYC), summing to 1.9 min.", "BoltzTraP2, band interpolation and Boltzmann transport (20 atoms, 21 bands, 106 irreducible k-points): 7 s on 4 vCPUs (AMD EPYC).", "BoltzTraP2, band interpolation and search for valleys (20 atoms, 21 bands, 106 irreducible k-points): 3 s on 4 vCPUs (AMD EPYC).", "Together these used 31 vCPU-minutes."]}}